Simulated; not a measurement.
{"formula": "Y4Bi2AsTe", "space_group": "P2/m", "property": "electric field gradients and quadrupole couplings", "method": {"name": "r²SCAN+rVV10", "program": "dft", "known_error": "In our tests on 74 crystals, 83 quadrupole couplings of various elements lay typically 10% from the measured ones, and within 25% four times in five, though small ones can be far off."}, "notes": ["The gradients are for atoms at rest. Vzz is the tensor's principal value of largest size. A coupling is the size of eQVzz/h, for the isotope's tabulated quadrupole moment Q (Stone, IAEA, INDC(NDS)-0833, 2021, and for Bi arXiv:2503.19488). A site's number counts its element's sites in the structure's order. The gradients are calculated with harder PAW data than usual, which can change the gradients at elements other than Bi by about a tenth.", "Spin–orbit coupling is left out, which can move the gradients at and beside Bi and Te. In our tests it moved some heavy elements' by next to nothing, and Bi's in Bi₂Se₃ by over half."], "caution": "Some of these results are doubtful; see the notes after them.", "values": {"sites": {"Y1": {"Vzz_1e21_V_per_m2": 1.54, "asymmetry": 0.0}, "Y2": {"Vzz_1e21_V_per_m2": -1.49, "asymmetry": 0.23}, "Bi1": {"Vzz_1e21_V_per_m2": 3.65, "asymmetry": 0.17, "Vzz_axis": "at 46° to its shortest bond (to Y)", "isotope": "209Bi", "quadrupole_coupling_size_MHz": 37.2, "highest_NQR_line_MHz": 6.19}, "Bi2": {"Vzz_1e21_V_per_m2": 5.64, "asymmetry": 0.03, "Vzz_axis": "at 73° to its shortest bond (to Y)", "isotope": "209Bi", "quadrupole_coupling_size_MHz": 57.6, "highest_NQR_line_MHz": 9.6}, "As": {"Vzz_1e21_V_per_m2": -1.49, "asymmetry": 0.18, "isotope": "75As", "quadrupole_coupling_size_MHz": 11.2, "highest_NQR_line_MHz": 5.63}, "Te": {"Vzz_1e21_V_per_m2": -3.73, "asymmetry": 0.08}}}, "structure": {"cell": {"a": 7.526, "b": 4.326, "c": 7.509, "beta": 109.39}, "sites": [["Y", "2m", 0.2332, 0, 0.7352], ["Y", "2n", 0.2381, 0.5, 0.2569], ["Bi", "1a", 0, 0, 0], ["Bi", "1e", 0.5, 0.5, 0], ["As", "1f", 0, 0.5, 0.5], ["Te", "1g", 0.5, 0, 0.5]], "relaxed_in": "r²SCAN+rVV10", "starting_structure": "a calculated one from the Alexandria database"}, "ground_state": {"method": "r²SCAN+rVV10", "program": "dft", "energy_above_hull_meV_per_atom": 45, "magnetic_order": "none"}, "notes_on_the_results": {"notes": ["By Löwdin's projections, Bi1's p orbital along the axis of Vzz holds 1.32 electrons, and the two across it 1.31 each on average; Bi2's p orbital along the axis of Vzz holds 1.33 electrons, and the two across it 1.33 each on average. These counts move charge from anions to cations, so they compare only between sites with like neighbours, and to about 0.03 electron. In our tests an imbalance of under 0.2 electron followed the gradient poorly.", "At Y1, Y2, As and Te, a coarser mesh of k-points may change the gradient by up to a quarter, or by 0.04 × 10²¹ V/m² where it is small."]}, "run_times": {"this_property": ["r²SCAN+rVV10 single point with electric field gradients, 2 runs (8 atoms, 800 eV cutoff): 51 s (864 k-points) and 1.8 min (1,760 k-points) on 16 vCPUs (AMD EPYC).", "r²SCAN+rVV10 single point (8 atoms, 384 k-points): 20 s on 16 vCPUs (AMD EPYC).", "Together these used 47 vCPU-minutes."]}}